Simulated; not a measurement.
{"formula": "Rb3AcNp2O9", "space_group": "P-3m1", "property": "magnetic ordering temperature, exchange couplings and magnons", "method": {"name": "r²SCAN+U (U = 1 eV on Np) fit to collinear orders' energies, with a classical Monte Carlo", "program": "The DFT code and UppASD 6.0.2", "known_error": "Our tests had too few crystals with such spins to give its error."}, "notes": ["The couplings are from the energies of collinear orders, with the relaxed crystal held. 12 runs were made, in cells of up to 30 atoms. The k-meshes have 18 to 36 points.", "The Curie–Weiss temperature is much rougher than an ordering temperature, and can have the wrong sign where couplings compete.", "With the same couplings, quantum spins S would have mean-field and Curie–Weiss temperatures (S + 1)/S times as large as these classical ones.", "With a U the couplings and magnons may still be too strong. Classical spins order too low, which can hide that in the temperature.", "The remaining notes are on the crystal's structure and ground state.", "The ground state's moments on neptunium are the spins alone, without the orbital moments that spin–orbit coupling brings. The real moments on neptunium, and their order, may be quite different, or they may vanish.", "With spin–orbit coupling a gap in r²SCAN+U is usually too narrow, so it needn't be nearer the real one than the gap without.", "r²SCAN+U can choose the wrong magnetic order, or give one to a crystal that really has none."], "caution": "Some of these results are doubtful; see the notes after them.", "values": {"neel_temperature_K": null}, "structure": {"cell": {"a": 6.24, "c": 7.693}, "sites": [["Rb", "1a", 0, 0, 0], ["Rb", "2d", "1/3", "2/3", 0.3319], ["Ac", "1b", 0, 0, 0.5], ["Np", "2d", "1/3", "2/3", 0.8445], ["O", "3e", 0.5, 0, 0], ["O", "6i", 0.1823, 0.8177, 0.6925]], "relaxed_in": "r²SCAN+U (U = 1 eV on Np)", "starting_structure": "a calculated one from the Alexandria database"}, "ground_state": {"method": "r²SCAN+U", "program": "dft", "energy_above_hull_meV_per_atom": 26, "magnetic_order": "antiferromagnetic"}, "notes_on_the_results": {"notes": ["Because of the f moments of Np, none of the figures below is given as a value.", "They are fitted to E = −Σ J e·e over pairs of unit vectors, so a positive J favours parallel spins. There are 5 couplings, out to 7.7 Å, which take in those of longer bonds. Of the couplings, 4 are too small to tell from none, and taken as none. The fit misses the energies by 0.69 meV per spin, where those energies span 22 meV per spin. So large a misfit could hide weak couplings that matter, so the results are rough. The spins are Np 1.0 μB, by the orders' net moments. Spin–orbit coupling is left out, and the functional describes the f moments of Np badly, so what follows may be far from the truth.", "The chief couplings in meV, each with the first atom's number of such neighbours and how their spins lie: Np–Np −7.03 (3 at 4.32 Å, opposed).", "All of one atom's couplings add up to: Np +21.1 meV. In such a sum each counts as positive where it favours this order. In the model, parallel spins lie 21 meV per spin above this order, with the structure held.", "In the model this order is stable against every small turn, so no spiral, canting or other order lies lower.", "In a classical Monte Carlo (UppASD) it orders at 29 K, against 82 K in mean field. In one direction its order has next to no stiffness, since its layers or chains are hardly coupled or since couplings cancel, and a lone layer or chain of such spins never quite orders. So the Monte Carlo's figure is only an estimate: the temperature at which the order spreads across the finite sample that was simulated, or across one of its layers. Whether and where the real crystal orders would depend on its anisotropy and on quantum fluctuations, which are left out. The Curie–Weiss temperature is −82 K for these classical spins.", "Magnons, by UppASD's linear spin-wave theory without anisotropy: their band is 42 meV wide, and long waves travel at 16 km/s in the fastest direction. The long waves' speed in the slowest direction couldn't be settled."]}, "run_times": {"this_property": ["r²SCAN+U single point, 2 runs (15 atoms, 36 k-points, spin-polarised): 35 to 71 s each on 4 vCPUs (Intel Xeon).", "r²SCAN+U single point, 10 runs (30 atoms, spin-polarised): from 22 s (18 k-points) to 68 s (24 k-points) on 16 vCPUs (Intel Xeon), summing to 6.4 min.", "UppASD, classical Heisenberg Monte Carlo temperature scan with the model's ground state and spin waves (2 spins and 3 couplings per cell, supercells of some thousands of spins): 25 s on 16 vCPUs (Intel Xeon).", "Together these used 1.9 vCPU-hours."]}}